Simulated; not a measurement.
{"material": "amorphous Zr₇₉Nb₂₁", "family": "amorphous metals", "design": {"base": "Zr", "second": "Nb", "second_percent": 21, "third": null, "third_percent": 0, "fourth": null, "fourth_percent": 0}, "nominal_atomic_percent": {"Nb": 21.0, "Zr": 79.0}, "method": "One cell of this glass, which learned potentials quenched from the melt and DFT then relaxed. One cell's values scatter about the glass's. So fast a quench leaves more disorder than a real glass has, and the composition may really crystallise or unmix. VASP then calculated the cells in r²SCAN at one k-point, without spin. A cell counts as relaxed if no force is over 0.15 eV/Å. For the moduli, our DFT code relaxed the atoms of this cell further, to a tolerance of 0.01 eV/Å, in r²SCAN at one k-point, at VASP's volume and with spin treated as in VASP. Atoms moved by up to 0.21 Å, so the moduli are of a slightly different structure from the other values'. Our DFT code then relaxed the atoms again under each of six strains, at ±1%. A cell gives no moduli if an atom then moves by over 0.15 Å. One k-point is coarse for a metal, so a finer mesh could move the moduli either way. The moduli are Voigt's averages, an upper bound. Neighbours are counted within the mean of their solid-angle shells, and their means are over the atoms. The mean bond length averages each kind of bond's median. The formation energy is from the elements' crystals and molecules, whose runs had their own cutoff and k-meshes, with no correction.", "check_against_measurements": {"summary": "Against measurements on amorphous metals, this method's mean error, and its root-mean-square error in a change, were: density 3% high and 9% (31 cases); Young's modulus 9% low and 17% (58 cases, and 2 with no value). Over amorphous materials of all sorts, they were 1% high and 2% for 50 bond lengths, and 1% high and 13% for 53 coordination numbers. No formation energy or thermal conductivity was compared. Magnetisations were compared almost only for alloys rich in Fe, Co and Ni. The spins start parallel, so a dilute alloy can keep a moment here and really be no ferromagnet, as Co₄₅Y₅₅ did, with 0.12 T. Moduli for which DFT relaxed the atoms under strain, as here, weren't compared with measurements. In those that were, a learned potential proposed how the atoms shift, which relaxes them less fully, and so gives stiffer values. So this record's method is probably further below measured moduli, on average, than that comparison shows.", "properties": {"density": {"bar": "missed, with an error in a change of 9%, against a bar of 5.5% and 80% for predicting no change", "least_change_taken_as_resolved": "10%"}, "Young's modulus": {"bar": "unchecked", "least_change_taken_as_resolved": "22%"}}}, "atoms_in_the_cell": {"Nb": 22, "Zr": 81}, "density_g_per_cm3": 6.85, "youngs_modulus_gpa": 59.77, "mean_coordination": 12.369, "mean_bond_length_angstrom": 3.163, "formation_energy_ev_per_atom": 0.147, "bulk_modulus_gpa": 98.936, "shear_modulus_gpa": 21.357, "failures": [], "structure_from_the_learned_potential": {"cubic_cell_side_angstrom": 13.189, "positions_angstrom": {"Nb": [[6.498, 7.022, 7.483], [5.206, 13.065, 1.592], [4.323, 2.706, 10.26], [11.543, 3.43, 6.88], [12.939, 6.605, 10.117], [7.423, 9.448, 10.248], [10.982, 1.764, 9.248], [0.904, 3.707, 5.596], [8.688, 4.991, 0.275], [4.782, 7.772, 0.178], [0.681, 10.693, 0.563], [2.453, 0.918, 9.713], [11.669, 10.0, 1.718], [7.502, 0.815, 5.661], [9.891, 7.632, 1.198], [6.734, 12.375, 3.5], [8.792, 3.737, 10.929], [2.75, 7.958, 8.688], [10.523, 6.135, 11.822], [6.492, 3.497, 5.768], [8.117, 13.047, 1.078], [12.075, 7.654, 2.972]], "Zr": [[9.908, 11.873, 9.826], [11.108, 12.653, 0.754], [1.528, 6.512, 4.431], [10.137, 0.162, 6.784], [1.518, 7.54, 1.283], [12.952, 2.151, 1.012], [8.607, 2.746, 7.905], [2.5, 0.538, 6.701], [6.426, 5.949, 4.608], [5.035, 11.754, 6.023], [5.335, 9.541, 8.136], [5.993, 5.012, 1.643], [12.926, 0.718, 11.377], [9.797, 0.165, 3.58], [7.208, 12.143, 11.49], [12.202, 10.97, 11.377], [11.164, 7.436, 7.461], [3.186, 3.364, 7.327], [6.068, 4.701, 11.688], [1.276, 9.661, 3.314], [11.387, 10.729, 4.563], [4.714, 9.89, 11.181], [0.726, 5.847, 7.499], [11.685, 5.199, 1.373], [2.687, 5.209, 9.886], [2.566, 10.905, 8.17], [0.843, 11.435, 5.813], [3.446, 5.365, 13.059], [3.259, 9.107, 5.68], [10.39, 8.639, 10.202], [0.138, 8.565, 5.973], [2.984, 12.165, 3.461], [1.485, 4.448, 2.169], [9.777, 2.462, 1.354], [3.856, 4.171, 4.131], [3.926, 6.241, 6.662], [12.318, 8.175, 12.671], [5.37, 1.451, 7.593], [6.859, 2.217, 13.073], [10.917, 4.839, 9.103], [9.428, 10.283, 12.645], [13.102, 12.669, 3.013], [2.043, 2.672, 12.077], [1.991, 11.494, 11.114], [9.41, 2.908, 4.981], [7.165, 7.755, 2.283], [7.54, 7.54, 12.382], [5.101, 7.09, 10.238], [7.063, 1.483, 10.085], [8.873, 10.417, 2.526], [12.066, 2.824, 3.62], [9.616, 8.123, 4.624], [3.346, 10.349, 0.679], [7.084, 2.306, 2.974], [0.484, 2.954, 9.001], [12.782, 1.022, 5.947], [8.244, 6.417, 9.625], [4.448, 0.27, 12.119], [1.789, 1.726, 3.645], [11.276, 10.523, 7.516], [9.634, 0.96, 11.819], [11.727, 5.623, 4.955], [6.473, 10.376, 0.557], [9.111, 5.333, 3.115], [1.918, 0.118, 0.621], [11.587, 3.419, 11.782], [3.983, 2.481, 1.393], [6.458, 8.881, 5.28], [8.563, 9.034, 7.677], [4.796, 12.417, 9.41], [0.18, 9.205, 9.092], [0.613, 5.397, 12.392], [7.46, 12.114, 8.158], [4.037, 7.113, 2.966], [13.14, 12.752, 8.711], [5.995, 4.397, 8.578], [4.744, 1.262, 4.508], [5.006, 10.048, 3.136], [8.484, 11.149, 5.464], [8.872, 5.566, 6.566], [2.131, 8.159, 11.557]]}}, "structure_relaxed_by_dft": {"cubic_cell_side_angstrom": 13.174, "positions_angstrom": {"Nb": [[6.534, 7.15, 7.485], [5.185, 12.925, 1.529], [4.187, 2.771, 10.156], [11.574, 3.522, 6.902], [12.706, 6.533, 10.15], [7.262, 9.24, 10.506], [10.964, 1.46, 9.008], [0.88, 3.806, 5.56], [8.682, 4.9, 0.518], [4.802, 7.843, 13.07], [0.665, 10.584, 0.452], [2.443, 1.009, 9.536], [11.719, 10.044, 1.793], [7.579, 0.874, 5.546], [9.958, 7.507, 1.54], [6.737, 12.482, 3.437], [8.67, 3.909, 11.102], [2.741, 7.967, 8.415], [10.471, 5.998, 11.895], [6.476, 3.604, 5.681], [8.147, 12.902, 0.936], [12.043, 7.76, 3.163]], "Zr": [[9.913, 11.813, 10.065], [11.132, 12.553, 0.589], [1.522, 6.538, 4.384], [10.343, 0.132, 6.468], [1.354, 7.585, 1.274], [12.954, 1.994, 1.142], [8.561, 2.641, 7.887], [2.712, 0.338, 6.623], [6.27, 6.077, 4.563], [5.262, 11.846, 6.044], [5.475, 9.698, 8.165], [5.875, 5.048, 1.648], [12.841, 0.706, 11.325], [9.84, 0.077, 3.402], [7.088, 12.061, 11.351], [12.232, 10.848, 11.305], [11.049, 7.404, 7.498], [3.136, 3.313, 7.183], [5.865, 4.575, 11.719], [1.323, 9.727, 3.292], [11.334, 10.549, 4.65], [4.46, 9.999, 10.999], [0.598, 5.804, 7.534], [11.772, 5.185, 1.461], [2.599, 5.266, 9.787], [2.541, 10.755, 8.233], [0.792, 11.352, 5.85], [3.375, 5.441, 13.017], [3.399, 9.207, 5.551], [10.3, 8.637, 10.162], [0.233, 8.499, 6.029], [3.099, 12.098, 3.664], [1.457, 4.4, 2.114], [9.865, 2.373, 1.363], [3.806, 4.254, 4.006], [3.853, 6.236, 6.65], [12.204, 8.091, 12.706], [5.482, 1.598, 7.515], [6.952, 2.171, 13.119], [10.732, 4.627, 9.203], [9.413, 10.061, 12.718], [13.09, 12.648, 3.133], [1.959, 2.617, 12.069], [1.935, 11.698, 11.16], [9.485, 2.865, 4.986], [7.277, 7.681, 2.263], [7.68, 7.218, 12.406], [5.043, 7.121, 10.144], [6.921, 1.636, 10.171], [8.882, 10.347, 2.564], [12.116, 2.752, 3.742], [9.43, 8.015, 4.74], [3.302, 10.298, 0.684], [7.118, 2.442, 2.909], [0.448, 2.991, 9.031], [13.069, 1.14, 6.275], [8.251, 6.508, 9.529], [4.398, 0.357, 12.11], [1.855, 1.723, 3.691], [11.27, 10.549, 7.64], [9.593, 1.095, 11.67], [11.651, 5.612, 4.905], [6.517, 10.173, 0.384], [9.031, 5.166, 3.198], [1.989, 0.066, 0.828], [11.643, 3.347, 11.912], [3.973, 2.49, 1.335], [6.494, 8.958, 5.242], [8.53, 9.313, 7.754], [4.746, 12.563, 9.293], [0.137, 9.061, 9.102], [0.624, 5.429, 12.376], [7.72, 12.496, 8.197], [4.014, 7.254, 2.775], [0.047, 12.614, 8.777], [6.028, 4.481, 8.54], [4.77, 1.375, 4.433], [5.202, 10.129, 2.972], [8.439, 11.204, 5.421], [8.813, 5.493, 6.578], [2.042, 8.185, 11.495]]}}, "run_times": ["tight r²SCAN relaxation in our DFT code, 4 runs (97 to 103 atoms): 52 to 70 s each on 16 vCPUs (AMD EPYC).", "r²SCAN relaxations in our DFT code at a strain of each sign, 19 runs (97 to 103 atoms): 70 to 295 s each on 16 vCPUs (AMD EPYC, Intel Xeon)."]}